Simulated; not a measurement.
{"material": "amorphous Co₈₆Hf₁₄", "nominal_atomic_percent": {"Co": 86.0, "Hf": 14.0}, "how_its_cells_were_made": "The learned potential PET-OMat-S 1.0 cooled 4 melts of about 100 atoms (starting temperature 1600 to 2000 K) at 13 to 15 K/ps, with its pressure corrected to DFT's, to 45% of their starting temperature, and then to 300 K in a few ps. VASP, in r²SCAN at one k-point, with collinear spin from a ferromagnetic start, then relaxed each glass's atoms and volume at 0 K. So fast a quench leaves more disorder than a real glass has, and the composition may really crystallise or unmix.", "cell": "Number 4 of 4. One cell's values scatter about the glass's.", "atoms_in_the_cell": {"Co": 86, "Hf": 14}, "structure": {"method": "A learned potential's quench, relaxed in r²SCAN by VASP.", "cubic_cell_side_angstrom": 10.699, "positions_angstrom": {"Co": [[6.65, 9.44, 1.97], [4.5, 7.2, 5.13], [8.03, 5.05, 10.55], [3.2, 5.4, 8.79], [0.02, 1.09, 4.17], [1.61, 0.98, 1.63], [8.17, 1.09, 8.9], [9.71, 4.17, 6.64], [3.84, 0.81, 7.83], [1.95, 5.59, 2.17], [2.8, 7.74, 1.42], [4.42, 0.8, 5.58], [6.27, 0.89, 1.03], [6.29, 1.86, 4.98], [6.04, 5.07, 1.08], [8.18, 3.21, 1.68], [0.6, 7.93, 2.19], [1.91, 0.21, 6.15], [1.74, 1.81, 8.12], [4.57, 8.68, 2.94], [7.49, 3.59, 3.89], [0.9, 9.52, 4.43], [1.44, 6.16, 0.03], [10.44, 10.3, 2.34], [3.85, 5.63, 0.27], [5.32, 4.21, 5.4], [3.42, 9.57, 4.61], [6.4, 7.16, 2.91], [2.53, 0.98, 4.0], [10.24, 2.03, 1.87], [3.71, 1.74, 1.79], [9.36, 9.05, 0.71], [10.59, 5.81, 3.19], [9.41, 2.93, 10.42], [7.0, 2.71, 10.4], [4.71, 2.98, 0.11], [9.41, 9.95, 5.07], [6.24, 8.08, 7.26], [8.25, 5.44, 2.49], [2.65, 5.91, 6.28], [9.74, 3.45, 3.97], [8.7, 7.47, 9.4], [0.04, 7.45, 4.86], [5.76, 4.96, 3.37], [8.26, 9.68, 7.31], [5.94, 2.73, 2.34], [4.23, 9.42, 6.66], [6.78, 6.45, 5.14], [0.84, 4.93, 5.2], [10.63, 8.77, 7.0], [8.52, 0.64, 0.58], [1.54, 6.9, 8.2], [0.28, 7.93, 9.84], [10.3, 2.62, 8.27], [10.36, 4.39, 1.34], [5.81, 4.59, 9.41], [2.27, 9.69, 2.61], [4.74, 9.3, 8.94], [8.56, 7.82, 6.03], [7.53, 7.21, 0.81], [3.89, 4.09, 2.04], [5.29, 0.93, 9.62], [3.36, 5.02, 4.26], [8.16, 3.53, 8.45], [3.68, 3.16, 8.75], [5.23, 7.67, 0.75], [8.98, 5.66, 4.93], [0.53, 2.47, 5.91], [5.61, 6.88, 9.34], [3.91, 7.41, 7.66], [9.67, 9.69, 9.11], [2.13, 8.21, 6.14], [4.26, 2.69, 3.94], [4.19, 6.41, 2.58], [10.43, 6.39, 6.89], [7.48, 4.0, 6.08], [1.35, 4.29, 7.65], [3.17, 7.7, 9.87], [5.03, 5.39, 7.26], [10.55, 0.4, 7.38], [2.27, 7.32, 3.9], [9.81, 6.63, 0.89], [1.4, 9.48, 0.38], [2.85, 1.22, 10.14], [6.2, 10.66, 7.41], [5.04, 0.4, 3.21]], "Hf": [[7.64, 5.9, 7.73], [5.93, 2.57, 7.62], [8.8, 8.13, 3.22], [0.18, 0.87, 10.16], [8.57, 1.55, 6.19], [6.41, 9.48, 4.97], [1.56, 3.27, 3.22], [4.06, 10.01, 0.65], [1.88, 3.52, 0.0], [7.03, 9.42, 9.93], [8.02, 0.81, 3.17], [10.26, 5.19, 9.26], [3.03, 3.05, 6.15], [2.07, 9.66, 8.49]]}}, "density": {"method": "The volume that VASP's r²SCAN gave after the learned potential's quench.", "known_error": "Against 31 measured amorphous metals it was 3% high on average, and its root-mean-square error in a change was 9%.", "g_per_cm3": 10.3}}